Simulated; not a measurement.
{"formula": "Rb2Cr2O7", "space_group": "P-1", "property": "electric field gradients and quadrupole couplings", "method": {"name": "r²SCAN", "program": "dft", "known_error": "In our tests on 74 crystals, 83 quadrupole couplings of various elements lay typically 10% from the measured ones, and within 25% four times in five, though small ones can be far off."}, "notes": ["The gradients are for atoms at rest. Vzz is the tensor's principal value of largest size. A coupling is the size of eQVzz/h, for the isotope's tabulated quadrupole moment Q (Stone, IAEA, INDC(NDS)-0833, 2021). A site's number counts its element's sites in the structure's order.", "The remaining notes are on the crystal's structure and ground state.", "In a chromate or an alkali metal's vanadate, the gap in r²SCAN can be too wide, as four were by 15 to 23% in our tests."], "structure": {"cell": {"a": 7.418, "b": 7.632, "c": 7.818, "alpha": 107.96, "beta": 92.58, "gamma": 109.47}, "sites": [["Rb", "2i", 0.117, 0.0006, 0.2512], ["Rb", "2i", 0.3088, 0.5932, 0.7376], ["Cr", "2i", 0.201, 0.512, 0.2395], ["Cr", "2i", 0.4194, 0.1368, 0.7837], ["O", "2i", 0.0287, 0.3325, 0.0902], ["O", "2i", 0.1113, 0.6549, 0.3745], ["O", "2i", 0.2675, 0.1684, 0.6528], ["O", "2i", 0.3123, 0.4256, 0.3547], ["O", "2i", 0.3242, 0.0952, 0.9548], ["O", "2i", 0.3687, 0.6451, 0.1279], ["O", "2i", 0.4806, 0.9564, 0.6746]], "relaxed_in": "r²SCAN", "starting_structure": "a measured one from the Crystallography Open Database"}, "values": {"sites": {"Rb1": {"Vzz_1e21_V_per_m2": 3.19, "asymmetry": 0.67, "Vzz_axis": "at 44° to its shortest bond (to O)", "isotope": "87Rb", "quadrupole_coupling_size_MHz": 10.3, "highest_NQR_line_MHz": 5.53}, "Rb2": {"Vzz_1e21_V_per_m2": 2.73, "asymmetry": 0.56, "Vzz_axis": "at 68° to its shortest bond (to O)", "isotope": "87Rb", "quadrupole_coupling_size_MHz": 8.82, "highest_NQR_line_MHz": 4.64}, "Cr1": {"Vzz_1e21_V_per_m2": 2.79, "asymmetry": 0.15, "isotope": "53Cr", "quadrupole_coupling_size_MHz": 10.1, "highest_NQR_line_MHz": 5.07}, "Cr2": {"Vzz_1e21_V_per_m2": 3.74, "asymmetry": 0.38, "isotope": "53Cr", "quadrupole_coupling_size_MHz": 13.5, "highest_NQR_line_MHz": 6.93}, "O1": {"Vzz_1e21_V_per_m2": -4.52, "asymmetry": 0.74, "isotope": "17O", "quadrupole_coupling_size_MHz": 2.79, "highest_NQR_line_MHz": 0.772}, "O2": {"Vzz_1e21_V_per_m2": -4.43, "asymmetry": 0.63, "isotope": "17O", "quadrupole_coupling_size_MHz": 2.74, "highest_NQR_line_MHz": 0.771}, "O3": {"Vzz_1e21_V_per_m2": -4.89, "asymmetry": 0.64, "isotope": "17O", "quadrupole_coupling_size_MHz": 3.03, "highest_NQR_line_MHz": 0.849}, "O4": {"Vzz_1e21_V_per_m2": -4.55, "asymmetry": 0.66, "isotope": "17O", "quadrupole_coupling_size_MHz": 2.82, "highest_NQR_line_MHz": 0.788}, "O5": {"Vzz_1e21_V_per_m2": -4.88, "asymmetry": 0.75, "isotope": "17O", "quadrupole_coupling_size_MHz": 3.02, "highest_NQR_line_MHz": 0.832}, "O6": {"Vzz_1e21_V_per_m2": 6.11, "asymmetry": 0.46, "isotope": "17O", "quadrupole_coupling_size_MHz": 3.78, "highest_NQR_line_MHz": 1.09}, "O7": {"Vzz_1e21_V_per_m2": -4.78, "asymmetry": 0.66, "isotope": "17O", "quadrupole_coupling_size_MHz": 2.96, "highest_NQR_line_MHz": 0.828}}}, "ground_state": {"method": "r²SCAN", "program": "dft", "energy_above_hull_meV_per_atom": 0, "magnetic_order": "none"}, "run_times": {"this_property": ["r²SCAN single point with electric field gradients (22 atoms, 100 k-points): 16 s on 16 vCPUs (AMD EPYC)."]}}